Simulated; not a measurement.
{"formula": "La12Ga5Al", "space_group": "Immm", "property": "magnetic ground state among collinear orders", "method": {"name": "r²SCAN", "program": "dft", "known_error": "On metals with no moment on V to Ni or in an f shell in our tests, it told rightly whether a magnet has a net moment or is an antiferromagnet in 4 of 7, gave moments to 7 of 18 that have no magnetic order, and made weak magnets' moments several times too large. Its competing phases and elements may have used any of our builds. Put on one zero, their energies agreed within 0.13 meV per atom in nine of ten, but about one magnetic run in fifty ended in another state."}, "notes": ["The moments are spins alone, and a site's is that within a sphere whose radius is about 0.4 of its atom's shortest bond.", "A label such as La2 counts that element's sites, in the structure's order."], "caution": "Some of these results are doubtful; see the notes after them.", "values": {"magnetic_order": "ferromagnetic", "kind_of_order_is_decided_in_this_method": false, "net_moment_μB_per_formula_unit": 1.32, "magnetisation_T": 0.027, "site_moments_μB": {"La2": 0.06, "La3": 0.04, "Al": -0.05}, "spin_polarisation_at_fermi_level_percent": -4, "list_of_orders": [{"order": "parallel spins", "energy_meV_per_magnetic_atom": -2.7}, {"order": "no moments", "energy_meV_per_magnetic_atom": 0}]}, "structure": {"cell": {"a": 10.117, "b": 10.398, "c": 10.894}, "sites": [["La", "8l", 0, 0.1943, 0.2456], ["La", "8m", 0.2951, 0, 0.3296], ["La", "8n", 0.2697, 0.1721, 0], ["Ga", "2a", 0, 0, 0], ["Ga", "4g", 0, 0.3527, 0], ["Ga", "4j", 0.5, 0, 0.1184], ["Al", "2c", 0.5, 0.5, 0]], "relaxed_in": "r²SCAN", "starting_structure": "a calculated one from the Alexandria database"}, "ground_state": {"method": "r²SCAN", "program": "dft", "energy_above_hull_meV_per_atom": 51}, "notes_on_the_results": {"notes": ["By their coarse meshes of k-points, the list's energies can be several meV off.", "The polarisation is averaged over about 0.1 eV, and is negative since it favours the minority spin.", "The magnetic order is undecided, since the lowest states are too close to rank with confidence. One of them has no moments, and the values are for another. DFT often gives a metal weak moments that the real one lacks, so this one's may not be real.", "No state is clearly lower than this one, of those found from seven collinear starts. The list's distances and energies, per magnetic atom, are from rougher runs with fewer k-points, on the structure relaxed from parallel spins. With the full k-points, and relaxed only where that promised a gain, the best other state lies 2.1 meV per magnetic atom higher. One rougher run, whose opposed spins are slight within the atomic spheres, ended 1.5 meV per magnetic atom above parallel spins, and isn't counted among the other states. The atoms that count as magnetic here are 2/3 of the La."]}}